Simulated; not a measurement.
{"formula": "La4Bi3Sb", "space_group": "P2/c", "property": "orbital make-up of the electronic states", "method": {"name": "r²SCAN+rVV10, with Löwdin's projections of the states", "program": "our DFT code", "known_error": "In our tests on 61 crystals, our DFT code and VASP agreed within 0.05 eV on a centre and 1 point on a share nine times in ten, but another choice of orbitals often changes a share by 10 to 60% of itself, and typically moves a centre by 0.1 eV, or by 0.3 for an early metal's d and 0.7 for a metal's p."}, "notes": ["Our DFT code projects the states on free atoms' orbitals, made orthogonal by Löwdin's method, and our own script averages over energy, so counts and shares are approximate.", "A shell's centre is the mean energy of the middle 80% of its filled states, over all its element's atoms, and its marks are the means around their 10% and 90% points. Its count includes its share of the bonds, so a formally empty shell has one too.", "Energies are from the Fermi level, and states are counted down to −12 eV, or −17 for La 5d, Bi 6s, Bi 6p, Sb 5s and Sb 5p. A shell may have gaps between its marks, so its centre is a mean and needn't be a level. Weight in a distant band can pull a mark far out, and the centre too.", "Densities of states are of both spins, and are converged to about 5%, except beside narrow peaks and in dips. Those at the Fermi level are averaged over about 0.1 eV, so beside a steep edge they take in its tail.", "The rest of the states lies in shells that aren't named, such as most elements' outer s, or in no orbital, as between the atoms. Most metals' empty p shells aren't projected on, so their neighbours' counts and shares take in part of that weight.", "The d shell of La is wide enough to take in part of the neighbours' states, so its weight in the filled states and at the Fermi level can be too high.", "The f shell of La is empty in the free atom, so its count is mixed in from other states, and its weight in the filled states and at the Fermi level depends much on the projection.", "These states are calculated without spin–orbit coupling, which would split Bi 6p and Sb 5p."], "values": {"filled_shells": {"La 5d": {"electrons_per_atom": 1.9, "centre_eV": null, "lower_mark_eV": null, "upper_mark_eV": -0.9}, "La 4f": {"electrons_per_atom": 0.2, "centre_eV": -1.15, "lower_mark_eV": -3.4, "upper_mark_eV": -0.4}, "Bi 6s": {"electrons_per_atom": 1.6, "centre_eV": -10.18, "lower_mark_eV": -10.4, "upper_mark_eV": -10.0}, "Bi 6p": {"electrons_per_atom": 3.7, "centre_eV": -1.65, "lower_mark_eV": -2.7, "upper_mark_eV": -0.8}, "Sb 5s": {"electrons_per_atom": 1.5, "centre_eV": -8.6, "lower_mark_eV": -8.7, "upper_mark_eV": -8.5}, "Sb 5p": {"electrons_per_atom": 3.8, "centre_eV": -1.79, "lower_mark_eV": -2.8, "upper_mark_eV": -0.9}}, "states_at_the_fermi_level_per_eV_per_atom": 0.073, "mean_states_per_eV_per_atom_in_ranges_from_the_fermi_level": {"−1.5 to 0 eV": 0.76, "−0.3 to 0 eV": 0.079, "0 to 0.3 eV": 0.083, "0 to 1.5 eV": 0.39}, "shares_at_the_fermi_level_percent": {"La 5d": 45, "Bi 6p": 32, "La 4f": 13, "Sb 5p": 9, "the rest": 2}, "states_at_the_fermi_level_per_eV_per_atom_of_its_element": {"La 5d": 0.066, "La 4f": 0.018, "Bi 6s": 0.0, "Bi 6p": 0.061, "Sb 5s": 0.0, "Sb 5p": 0.05}}, "structure": {"cell": {"a": 8.084, "b": 9.337, "c": 8.084, "beta": 109.47}, "sites": [["La", "4g", 0.2511, 0.1268, 0.0018], ["La", "4g", 0.2532, 0.3767, 0.4996], ["Bi", "2e", 0, 0.1252, 0.25], ["Bi", "2e", 0, 0.6249, 0.25], ["Bi", "2f", 0.5, 0.8748, 0.25], ["Sb", "2f", 0.5, 0.3752, 0.25]], "relaxed_in": "r²SCAN+rVV10", "starting_structure": "a calculated one from the Alexandria database"}, "ground_state": {"method": "r²SCAN+rVV10", "program": "our DFT code", "energy_above_hull_meV_per_atom": 1, "magnetic_order": "none"}, "notes_on_the_results": {"notes": ["Part of La 5d lies far down, among the s bands, which pull its lower mark down to −7.0 eV, and can pull its centre too, which comes out at −1.91 eV, so neither is given as a value.", "Within 1.5 eV of the Fermi level the density of states, per eV and atom and averaged over about 0.1 eV, is highest (2.24) at the lower end of that range. Within 1.5 eV of the Fermi level it is lowest (0.053) at −0.05 eV.", "The remaining notes are on the crystal's structure and ground state.", "Spin–orbit coupling takes the ground state's density of states at the Fermi level from 0.07 to 0.14 per eV per atom."]}, "run_times": {"this_property": ["Our DFT code, r²SCAN+rVV10 single point with density of states (16 atoms, 100 k-points, 567-point k-mesh for the density of states): 95 s on 16 vCPUs (AMD EPYC)."]}}